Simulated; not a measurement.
{"series": "The ions of MF(CO)2, in the gas", "what_changes": "the central atom, M", "about": "These values are gathered from the members' own records, and the series may have further members that aren't given here. A pair of members is compared in the methods that have both. The methods disagree on it if two put it in opposite orders, each by more than any stated margin, and it's otherwise too close to tell if one is within that margin. Signs are counted likewise. A percentage is null where the mean size is within the margin. Agreement between methods doesn't show that they're right.", "quantities": [{"quantity": "the vertical ionisation energy, in eV", "methods_and_checks": ["Single points in PySCF, in a triple-zeta basis with diffuse functions (quadruple zeta for CCSD(T)), on ωB97X-D3(BJ) structures, with a shared spin–orbit shift and, unless the value is vertical, zero-point energy. A member may never have been made. The check that follows covers only the members that are marked as within it. On 24 measured vertical ionisation energies of transition metals' compounds (d⁰ and d¹⁰ halides and oxides, metallocenes and two carbonyls), ωB97M-V is off by a mean of 0.22 eV (2.3%), which passes the limit of 5% that was set beforehand, as do its trends."], "members": [{"member": "FeF(CO)2", "note": "The methods disagree on the spin of FeF(CO)2: the doublet is lower in r²SCAN-D4 and B2GP-PLYP-D3(BJ), by up to 0.37 eV. The relaxed FeF(CO)2 is taken as the quartet in every method. In the reference determinant of CCSD(T), FeF(CO)2 is a mixture of spins (⟨S²⟩ is 4.07, against 3.75 for a pure quartet), which makes CCSD(T) and B2GP-PLYP-D3(BJ) less sure.", "ωB97M-V": 8.08, "PBE0-D3(BJ)": 8.25, "r²SCAN-D4": 8.51, "B2GP-PLYP-D3(BJ)": 7.92, "CCSD(T)": 7.99}, {"member": "RuF(CO)2", "ωB97M-V": 9.77, "PBE0-D3(BJ)": 9.85, "r²SCAN-D4": 9.85, "B2GP-PLYP-D3(BJ)": 10.08, "CCSD(T)": 9.92}, {"member": "CoF(CO)2", "note": "In the reference determinant of B2GP-PLYP-D3(BJ), CoF(CO)2 is a mixture of spins (⟨S²⟩ is 2.24, against 2.00 for a pure triplet), which makes B2GP-PLYP-D3(BJ) less sure.", "ωB97M-V": 9.03, "PBE0-D3(BJ)": 9.16, "r²SCAN-D4": 9.48, "B2GP-PLYP-D3(BJ)": 9.31, "CCSD(T)": 9.14}, {"member": "RhF(CO)2", "ωB97M-V": 9.6, "PBE0-D3(BJ)": 9.63, "r²SCAN-D4": 9.64, "B2GP-PLYP-D3(BJ)": 9.89, "CCSD(T)": 9.77}, {"member": "IrF(CO)2", "ωB97M-V": 9.7, "PBE0-D3(BJ)": 9.79, "r²SCAN-D4": 9.8, "B2GP-PLYP-D3(BJ)": 10.01, "CCSD(T)": 9.92}], "agreement": {"margin": 0.05, "all methods": {"on_each_member's_sign": {"agree": 5, "disagree": 0}, "on_each_pair's_order": {"agree": 9, "disagree": 0, "too_close_to_tell": 1}}, "PBE0-D3(BJ) against ωB97M-V": {"on_each_member's_sign": {"agree": 5, "disagree": 0}, "on_each_pair's_order": {"agree": 10, "disagree": 0}, "mean_difference": 0.1, "mean_absolute_difference_as_percent_of_the_mean_size": 1.1, "mean_absolute_difference_in_changes_between_members_as_percent_of_their_mean_size": 8.1}, "r²SCAN-D4 against ωB97M-V": {"on_each_member's_sign": {"agree": 5, "disagree": 0}, "on_each_pair's_order": {"agree": 9, "disagree": 0, "too_close_to_tell": 1}, "mean_difference": 0.22, "mean_absolute_difference_as_percent_of_the_mean_size": 2.4, "mean_absolute_difference_in_changes_between_members_as_percent_of_their_mean_size": 28.9}, "B2GP-PLYP-D3(BJ) against ωB97M-V": {"on_each_member's_sign": {"agree": 5, "disagree": 0}, "on_each_pair's_order": {"agree": 10, "disagree": 0}, "mean_difference": 0.206, "mean_absolute_difference_as_percent_of_the_mean_size": 2.9, "mean_absolute_difference_in_changes_between_members_as_percent_of_their_mean_size": 24.0}, "CCSD(T) against ωB97M-V": {"on_each_member's_sign": {"agree": 5, "disagree": 0}, "on_each_pair's_order": {"agree": 9, "disagree": 0, "too_close_to_tell": 1}, "mean_difference": 0.112, "mean_absolute_difference_as_percent_of_the_mean_size": 1.6, "mean_absolute_difference_in_changes_between_members_as_percent_of_their_mean_size": 16.8}}}, {"quantity": "the adiabatic ionisation energy, in eV", "methods_and_checks": ["Single points in PySCF, in a triple-zeta basis with diffuse functions (quadruple zeta for CCSD(T)), on ωB97X-D3(BJ) structures, with a shared spin–orbit shift and, unless the value is vertical, zero-point energy. A member may never have been made. Each ion has the lowest form that any start reached. Other isomers weren't searched for, and may lie lower. The check that follows covers only the members that are marked as within it. On 23 measured adiabatic ionisation energies of transition metals' compounds (small oxides, carbonyls, Cp compounds and three monofluorides), ωB97M-V is off by a mean of 0.22 eV (2.9%), which passes the limit of 5% that was set beforehand, as do its trends."], "members": [{"member": "FeF(CO)2", "note": "The methods disagree on the spin of FeF(CO)2: the doublet is lower in r²SCAN-D4 and B2GP-PLYP-D3(BJ), by up to 0.37 eV. The relaxed FeF(CO)2 is taken as the quartet in every method. In the reference determinant of CCSD(T), FeF(CO)2 is a mixture of spins (⟨S²⟩ is 4.07, against 3.75 for a pure quartet), which makes CCSD(T) and B2GP-PLYP-D3(BJ) less sure.", "ωB97M-V": 7.47, "PBE0-D3(BJ)": 7.72, "r²SCAN-D4": 8.18, "B2GP-PLYP-D3(BJ)": 7.34, "CCSD(T)": 7.46}, {"member": "RuF(CO)2", "note": "The triplet of RuF(CO)2⁺ lies too close to its singlet to be sure of its spin.", "ωB97M-V": 8.96, "PBE0-D3(BJ)": 9.22, "r²SCAN-D4": 9.28, "B2GP-PLYP-D3(BJ)": 9.38, "CCSD(T)": 9.22}, {"member": "CoF(CO)2", "note": "CCSD(T) is unsure, since its triples move it by 0.66 eV for this value. In the reference determinant of B2GP-PLYP-D3(BJ), CoF(CO)2 is a mixture of spins (⟨S²⟩ is 2.24, against 2.00 for a pure triplet), which makes B2GP-PLYP-D3(BJ) less sure.", "ωB97M-V": 8.29, "PBE0-D3(BJ)": 8.52, "r²SCAN-D4": 9.07, "B2GP-PLYP-D3(BJ)": 8.62, "CCSD(T)": 8.49}, {"member": "RhF(CO)2", "ωB97M-V": 9.26, "PBE0-D3(BJ)": 9.44, "r²SCAN-D4": 9.58, "B2GP-PLYP-D3(BJ)": 9.73, "CCSD(T)": 9.56}, {"member": "IrF(CO)2", "ωB97M-V": 9.41, "PBE0-D3(BJ)": 9.61, "r²SCAN-D4": 9.71, "B2GP-PLYP-D3(BJ)": 9.87, "CCSD(T)": 9.73}], "agreement": {"margin": 0.05, "all methods": {"on_each_member's_sign": {"agree": 5, "disagree": 0}, "on_each_pair's_order": {"agree": 10, "disagree": 0}}, "PBE0-D3(BJ) against ωB97M-V": {"on_each_member's_sign": {"agree": 5, "disagree": 0}, "on_each_pair's_order": {"agree": 10, "disagree": 0}, "mean_difference": 0.224, "mean_absolute_difference_as_percent_of_the_mean_size": 2.6, "mean_absolute_difference_in_changes_between_members_as_percent_of_their_mean_size": 4.3}, "r²SCAN-D4 against ωB97M-V": {"on_each_member's_sign": {"agree": 5, "disagree": 0}, "on_each_pair's_order": {"agree": 10, "disagree": 0}, "mean_difference": 0.486, "mean_absolute_difference_as_percent_of_the_mean_size": 5.6, "mean_absolute_difference_in_changes_between_members_as_percent_of_their_mean_size": 27.8}, "B2GP-PLYP-D3(BJ) against ωB97M-V": {"on_each_member's_sign": {"agree": 5, "disagree": 0}, "on_each_pair's_order": {"agree": 10, "disagree": 0}, "mean_difference": 0.31, "mean_absolute_difference_as_percent_of_the_mean_size": 4.2, "mean_absolute_difference_in_changes_between_members_as_percent_of_their_mean_size": 27.4}, "CCSD(T) against ωB97M-V": {"on_each_member's_sign": {"agree": 5, "disagree": 0}, "on_each_pair's_order": {"agree": 10, "disagree": 0}, "mean_difference": 0.214, "mean_absolute_difference_as_percent_of_the_mean_size": 2.5, "mean_absolute_difference_in_changes_between_members_as_percent_of_their_mean_size": 15.7}}}, {"quantity": "the adiabatic electron affinity, in eV", "methods_and_checks": ["Single points in PySCF, in a triple-zeta basis with diffuse functions (quadruple zeta for CCSD(T)), on ωB97X-D3(BJ) structures, with a shared spin–orbit shift and, unless the value is vertical, zero-point energy. A member may never have been made. Each ion has the lowest form that any start reached. Other isomers weren't searched for, and may lie lower. The check that follows covers only the members that are marked as within it. On 36 measured adiabatic electron affinities of transition metals' compounds (mostly oxides and carbonyls, with only two halides), ωB97M-V is off by a mean of 0.20 eV (9.8%), which passes the limit of 12% that was set beforehand, as do its trends."], "members": [{"member": "FeF(CO)2", "note": "The methods disagree on the spin of FeF(CO)2: the doublet is lower in r²SCAN-D4 and B2GP-PLYP-D3(BJ), by up to 0.37 eV. The relaxed FeF(CO)2 is taken as the quartet in every method. ωB97M-V is 0.39 eV from CCSD(T) for this value, so the main value is unsure. Its own record has more doubts.", "ωB97M-V": 1.64, "PBE0-D3(BJ)": 1.87, "r²SCAN-D4": 2.32, "B2GP-PLYP-D3(BJ)": 1.76, "CCSD(T)": 2.03}, {"member": "RuF(CO)2", "note": "ωB97M-V is 0.40 eV from CCSD(T) for this value, so the main value is unsure.", "ωB97M-V": 2.37, "PBE0-D3(BJ)": 2.46, "r²SCAN-D4": 2.54, "B2GP-PLYP-D3(BJ)": 2.99, "CCSD(T)": 2.77}, {"member": "CoF(CO)2", "note": "ωB97M-V is 0.51 eV from CCSD(T) for this value, so the main value is unsure. In the reference determinant of B2GP-PLYP-D3(BJ), CoF(CO)2 is a mixture of spins (⟨S²⟩ is 2.24, against 2.00 for a pure triplet), which makes B2GP-PLYP-D3(BJ) less sure. Its own record has more doubts.", "ωB97M-V": 1.41, "PBE0-D3(BJ)": 1.63, "r²SCAN-D4": 2.06, "B2GP-PLYP-D3(BJ)": 1.57, "CCSD(T)": 1.91}, {"member": "RhF(CO)2", "ωB97M-V": 1.87, "PBE0-D3(BJ)": 1.98, "r²SCAN-D4": 2.11, "B2GP-PLYP-D3(BJ)": 2.24, "CCSD(T)": 2.03}, {"member": "IrF(CO)2", "ωB97M-V": 1.77, "PBE0-D3(BJ)": 1.85, "r²SCAN-D4": 1.94, "B2GP-PLYP-D3(BJ)": 1.95, "CCSD(T)": 1.85}], "agreement": {"margin": 0.05, "all methods": {"on_each_member's_sign": {"agree": 5, "disagree": 0}, "on_each_pair's_order": {"agree": 6, "disagree": 3, "too_close_to_tell": 1}}, "PBE0-D3(BJ) against ωB97M-V": {"on_each_member's_sign": {"agree": 5, "disagree": 0}, "on_each_pair's_order": {"agree": 9, "disagree": 0, "too_close_to_tell": 1}, "mean_difference": 0.146, "mean_absolute_difference_as_percent_of_the_mean_size": 8.1, "mean_absolute_difference_in_changes_between_members_as_percent_of_their_mean_size": 20.0}, "r²SCAN-D4 against ωB97M-V": {"on_each_member's_sign": {"agree": 5, "disagree": 0}, "on_each_pair's_order": {"agree": 6, "disagree": 3, "too_close_to_tell": 1}, "mean_difference": 0.382, "mean_absolute_difference_as_percent_of_the_mean_size": 21.1, "mean_absolute_difference_in_changes_between_members_as_percent_of_their_mean_size": 69.8}, "B2GP-PLYP-D3(BJ) against ωB97M-V": {"on_each_member's_sign": {"agree": 5, "disagree": 0}, "on_each_pair's_order": {"agree": 10, "disagree": 0}, "mean_difference": 0.29, "mean_absolute_difference_as_percent_of_the_mean_size": 16.0, "mean_absolute_difference_in_changes_between_members_as_percent_of_their_mean_size": 56.3}, "CCSD(T) against ωB97M-V": {"on_each_member's_sign": {"agree": 5, "disagree": 0}, "on_each_pair's_order": {"agree": 7, "disagree": 2, "too_close_to_tell": 1}, "mean_difference": 0.306, "mean_absolute_difference_as_percent_of_the_mean_size": 16.9, "mean_absolute_difference_in_changes_between_members_as_percent_of_their_mean_size": 50.2}}}, {"quantity": "the peak of the total cross section for ionisation by electrons, in Å²", "methods_and_checks": ["The binary-encounter-Bethe (BEB) model, on PySCF's Hartree–Fock orbitals with its threshold moved to DFT's ionisation energy, or on G₀W₀'s levels from ωB97X-D3(BJ). Both have core potentials beyond Ne. On 1 measured peak cross section of a transition metal's compound, BEB on Hartree–Fock's levels is off by 0.30 Å² (2.0%), but that is too few to judge."], "members": [{"member": "FeF(CO)2", "note": "The methods disagree on the spin of FeF(CO)2: the doublet is lower in r²SCAN-D4 and B2GP-PLYP-D3(BJ), by up to 0.37 eV. The relaxed FeF(CO)2 is taken as the quartet in every method. In the reference determinant of CCSD(T), FeF(CO)2 is a mixture of spins (⟨S²⟩ is 4.07, against 3.75 for a pure quartet), which makes CCSD(T) and B2GP-PLYP-D3(BJ) less sure.", "BEB on Hartree–Fock's levels": 8.7, "BEB on G₀W₀'s levels": 11.2}, {"member": "RuF(CO)2", "BEB on Hartree–Fock's levels": 10.4, "BEB on G₀W₀'s levels": 12.6}, {"member": "CoF(CO)2", "note": "In the reference determinant of B2GP-PLYP-D3(BJ), CoF(CO)2 is a mixture of spins (⟨S²⟩ is 2.24, against 2.00 for a pure triplet), which makes B2GP-PLYP-D3(BJ) less sure.", "BEB on Hartree–Fock's levels": 8.39, "BEB on G₀W₀'s levels": 11.0}, {"member": "RhF(CO)2", "BEB on Hartree–Fock's levels": 10.7, "BEB on G₀W₀'s levels": 12.7}, {"member": "IrF(CO)2", "BEB on Hartree–Fock's levels": 10.8, "BEB on G₀W₀'s levels": 12.8}], "agreement": {"BEB on G₀W₀'s levels against BEB on Hartree–Fock's levels": {"on_each_member's_sign": {"agree": 5, "disagree": 0}, "on_each_pair's_order": {"agree": 10, "disagree": 0}, "mean_difference": 2.26, "mean_absolute_difference_as_percent_of_the_mean_size": 23.1, "mean_absolute_difference_in_changes_between_members_as_percent_of_their_mean_size": 25.2}}}, {"quantity": "the mean static electronic polarisability, in Å³", "methods_and_checks": ["ωB97M-V without its VV10 term, in PySCF, with all electrons in x2c-TZVPPall and diffuse functions. The polarisability is the electronic part alone, from the dipole in small static fields. The check that follows covers only the members that are marked as within it. On 16 measured polarisabilities (of hydrides, halides, three metallocenes and OsO4), ωB97M-V is off by a mean of 0.31 Å³ (3.6%), which passes the limit of 6% that was set beforehand, as do its trends."], "members": [{"member": "FeF(CO)2", "note": "The methods disagree on the spin of FeF(CO)2: the doublet is lower in r²SCAN-D4 and B2GP-PLYP-D3(BJ), by up to 0.37 eV. The relaxed FeF(CO)2 is taken as the quartet in every method. In the reference determinant of CCSD(T), FeF(CO)2 is a mixture of spins (⟨S²⟩ is 4.07, against 3.75 for a pure quartet), which makes CCSD(T) and B2GP-PLYP-D3(BJ) less sure.", "ωB97M-V": 9.52}, {"member": "RuF(CO)2", "ωB97M-V": 9.25}, {"member": "CoF(CO)2", "note": "In the reference determinant of B2GP-PLYP-D3(BJ), CoF(CO)2 is a mixture of spins (⟨S²⟩ is 2.24, against 2.00 for a pure triplet), which makes B2GP-PLYP-D3(BJ) less sure.", "ωB97M-V": 8.3}, {"member": "RhF(CO)2", "ωB97M-V": 8.95}, {"member": "IrF(CO)2", "ωB97M-V": 9.43}]}]}